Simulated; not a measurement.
{"formula": "K2Po", "space_group": "Fm-3m", "property": "Bader charges", "method": {"name": "r²SCAN+rVV10, with Bader's analysis of the density", "program": "our DFT code", "known_error": "In our tests on over 100 crystals, our DFT code's and VASP's mean charges of an element differed by 0.01 e in the median, and by about 0.3 e at most, in perchlorates, where our DFT code's match a calculation with all the electrons."}, "notes": ["A Bader charge is not an oxidation state: in a salt it's usually smaller, and in an alloy it also counts how the atoms share the space.", "Our own script averages the atoms' charges, and gives any maximum of the density on a bond between two like atoms of a non-metal or metalloid to those atoms.", "The values leave out spin–orbit coupling.", "The remaining notes are on the crystal's structure and ground state.", "Nearly all the compounds of Po from which the hull is built are copies of like elements' compounds, so a missing competing phase is likelier than usual.", "Without spin–orbit coupling, the gap in r²SCAN+rVV10 of a compound of Pb, Bi or Po can be far wider than the real one, as it is in PbTe and Bi₂Te₃.", "With spin–orbit coupling a gap in r²SCAN+rVV10 is usually too narrow, so it needn't be nearer the real one than the gap without."], "caution": "The crystal's structure or ground state is in some doubt; see the notes after the results.", "values": {"mean_charges_e": {"K": 0.77, "Po": -1.53}, "mean_basin_volumes_Å3": {"K": 26.3, "Po": 78.3}}, "structure": {"cell": {"a": 8.295}, "sites": [["K", "8c", 0.25, 0.25, 0.25], ["Po", "4a", 0, 0, 0]], "relaxed_in": "r²SCAN+rVV10", "starting_structure": "a guess, made by putting other elements into another crystal's structure, with its cell estimated from like compounds, by learned potentials and a fit to DFT's volumes"}, "ground_state": {"method": "r²SCAN+rVV10", "program": "our DFT code", "energy_above_hull_meV_per_atom": 5, "magnetic_order": "none"}, "notes_on_the_results": {"notes": ["The basins leave out 8% of the cell, where the density is under 0.001 electrons per bohr³.", "The remaining notes are on the crystal's structure and ground state.", "The crystal lies 5 meV per atom above another structure of this formula, one built by analogy with a form of Rb₂Te, in space group Pnma."]}, "run_times": {"this_property": ["Our DFT code, r²SCAN+rVV10 single point with Bader charges (3 atoms, 7×7×7 k-mesh): 7 s on 4 vCPUs (Intel Xeon)."]}}